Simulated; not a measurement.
{"formula": "LiMn3S4F2", "space_group": "P-3m1", "property": "optical response and colour of a metal", "method": {"name": "r²SCAN+rVV10", "program": "dft", "known_error": "In our tests on 21 metals, its reflectance near 633 nm missed the measured one by 4 percentage points in the median, but by 19 to 28 in copper, TiN and AuAl₂, and in an earlier test by 38 in VN."}, "notes": ["The spectrum is that of independent particles, without local fields or spin–orbit coupling. The free electrons' damping isn't calculated, but taken as 0.1 eV. The transitions between bands are smeared by 0.1 eV, and their lifetimes, which would smooth peaks and dips, are left out.", "A reflectance is a flat surface's at normal incidence, and the colour is that of its mirror reflection in daylight. They and ε are means over polarisations. The film is free-standing and has that mean ε, and the sunlight is AM1.5G. The sphere is far smaller than the wavelength, and a value for a range is a mean over photon energy. The dip is the lowest clear local minimum from 390 to 750 nm, and its place is only rough.", "These are the figures of the magnetic order that is given, and can change much with that order. The plasma energy and colour can be far off if the moments are false. Local fields would change ε most for light polarised perpendicular to its layers.", "The lowest plasmon is taken as the first energy at which ε₁ rises through zero with an ε₂ under 2, or under 5 if that zero is sharp. The strongest peak of energy loss can lie far higher. Over 8 eV ε₁ often grazes zero, so the plasmon can be many eV wide, and another zero could have counted. Its energy hasn't been tested against measurement.", "The remaining notes are on the crystal's structure and ground state.", "Without a U, r²SCAN+rVV10 can turn an insulating sulfide or selenide with moments into a metal, as r²SCAN did GaV₄S₈ in our tests, though most such metals had no gap in HSE06 either.", "r²SCAN+rVV10 can give a metal moments that are too large, or that the real one lacks, and can choose the wrong order."], "caution": "The crystal's structure or ground state is in some doubt; see the notes after the results.", "structure": {"cell": {"a": 3.396, "c": 15.837}, "sites": [["Li", "1a", 0, 0, 0], ["Mn", "1b", 0, 0, 0.5], ["Mn", "2c", 0, 0, 0.197], ["S", "2d", "1/3", "2/3", 0.1055], ["S", "2d", "1/3", "2/3", 0.4185], ["F", "2d", "1/3", "2/3", 0.7438]], "relaxed_in": "r²SCAN+rVV10", "starting_structure": "a calculated one, made by putting other elements into a structure from the Materials Project or the Crystallography Open Database and relaxing it with the learned potential PET-OMat"}, "values": {"unscreened_plasma_energy_of_free_electrons_eV": 2.13, "least_unscreened_plasma_energy_over_polarisations_eV": 0.08, "polarisation_of_plasmon_and_onset": "across c", "lowest_plasmon_eV": 18.08, "interband_onset_eV": 0.38, "reflectance_percent": {"450 nm": 29, "550 nm": 23, "633 nm": 29, "650 nm": 29}, "permittivity_at_633_nm": {"ε1": 5.3, "ε2": 5.9}, "dip_in_reflectance": {"wavelength_nm": 530, "reflectance_percent": 23}, "interband_ε2": {"0.5 eV": 3.5, "0.75 eV": 7.8, "1 eV": 5.1, "1.25 eV": 3.5, "1.5 eV": 5.5, "2 eV": 6.1, "3 eV": 4.9, "5 eV": 4.1}, "colour_CIELAB": {"L*": 58, "a*": 8, "b*": -3, "C*": 9}, "sunlight_absorbed_by_an_opaque_piece_percent": 72, "daylight_through_a_10_nm_film_percent": 59, "width_of_hyperbolic_range_eV": 0.08, "absorption_of_a_small_sphere_in_water_um2_per_um3": {"400 to 700 nm": 14, "700 to 1350 nm": 6.2}, "mean_interband_ε2_from_800_to_2500_nm": 5.5}, "ground_state": {"method": "r²SCAN+rVV10", "program": "dft", "energy_above_hull_meV_per_atom": 176, "magnetic_order": "ferromagnetic", "kind_of_order_is_decided_in_this_method": false}, "notes_on_the_results": {"notes": ["The free electrons' plasma energy is 2.13 eV (2.6 across c and 0.1 along c). The plasmon is given for light polarised across c, where the crystal conducts best. That polarisation's ε₁ first rises through zero at 0.88 eV, but with an ε₂ of 8.8 that is too damped to count as a plasmon. The lowest zero that is sharp, or has little loss, is the plasmon at 18.08 eV.", "Up to 8 eV, the mean ε₂ of the transitions between bands has 5 peaks, of which the lowest in energy and the most prominent are 8.5 at 0.7 eV, 7.0 at 1.7 eV, 6.5 at 2.8 eV and 5.3 at 5.8 eV. For light polarised across c, the ε₂ of the transitions between bands first reaches 1 at 0.38 eV. A clear window, in which it stays under 1 just above the plasmon, is looked for only where the plasmon lies under 5 eV.", "At 633 nm, depending on the polarisation, it reflects 31% across c and 25% along c, a contrast of 6 points.", "Between 0.5 and 5 eV, a small sphere of it in water absorbs with its most prominent peak at 4.03 eV, where its cross-section for each volume is 40 μm² per μm³ and ε is 0.60 + 5.2i for the polarisation that absorbs most. The sphere's plasmon needs ε₁ near −3.5 and a small ε₂.", "From 0.39 eV to 0.47 eV the crystal is hyperbolic: ε₁ is negative for one polarisation and positive for another, and in both larger in size than ε₂. The loss matters least at 0.41 eV, where ε is −21 + 11i across c and 3.6 + 1.9i along c. Its lower end is set by the positive ε₁, and just beyond it ε is 2.7 + 3.2i along c. Its upper end is set by the negative ε₁, and just beyond it ε is −9.2 + 9.6i across c.", "The remaining notes are on the crystal's structure and ground state.", "The crystal's relaxation moved far from the starting structure.", "The magnetic order is undecided, since the lowest states are too close to rank with confidence.", "The Mn ions lie on a symmetry axis and, by a rough count from the net moment, may have their d level partly filled, and no run started from a Jahn–Teller distortion that alternates from ion to ion. So r²SCAN+rVV10 could have missed a gap that needs such a distortion, or an order of the orbitals or charges."]}, "run_times": {"this_property": ["r²SCAN+rVV10 single point with independent-particle optics (10 atoms, 900 k-points, 113 bands, k·p interpolation between the k-points, spin-polarised): 28 s on 16 vCPUs (AMD EPYC)."]}}